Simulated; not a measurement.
{"molecule": "NbMe5", "what": "How pentamethylniobium ionises, takes up an electron and breaks into ions, in the gas", "formula": "C5H15Nb", "ligands": {"Me": "methyl"}, "about": "Each species is calculated as one molecule in vacuum, in its lowest form found. Molecules are chosen to fill series, and some have never been made.", "series": ["The ions of MMe5, in the gas", "The ions of NbX5, in the gas", "The ions of NbMeₙ, in the gas", "Ions by the loss of Me from MMe5, in the gas", "Ions by the loss of X from NbX5, in the gas", "Ions by the loss of Me from NbMeₙ, in the gas"], "method": {"program": "PySCF 2.15.1, with density fitting. Our own code converges most of its orbitals, by direct minimisation, moves the atoms, and does some of its sums in a faster order.", "structures": "Relaxed in ωB97X-D3(BJ) and def2-TZVP (def2-SVP on C and H past 12 atoms), with core potentials beyond Kr, and with diffuse s and p functions for an anion. Differences of its forces gave the harmonic vibrations. Hirshfeld's charges and spins rest on spherical, spin-restricted Hartree–Fock atoms in their ground configurations, with fractional fillings.", "search": "A neutral's shapes, conformers and spins were searched with the learned potential OrbMol-v2, and then with DFT. Each ion was relaxed in its likely spins, first in def2-SVP, from the neutral's structure, from forms that the potential proposed and, with up to 8 atoms, from stretched and bent ones. It's the lowest form that any start reached, even if its bonds changed. Other isomers weren't searched for, and may lie lower.", "energies": "Differences of single points on those structures, with all electrons and scalar relativity (X2C), in x2c-TZVPPall with diffuse s, p and d functions (on H, x2c-TZVPall with a diffuse s). Each electronic state is the lowest found in ωB97X-D3(BJ), and the other methods start from it. Open shells are unrestricted, and so is a singlet where that was found to lower it. The main method is ωB97M-V, whose VV10 term is added after convergence, and B2GP-PLYP is a double hybrid. Each species has the spin that is lowest in ωB97M-V, unless all three other functionals put another lower. PBE0, and r²SCAN more so, tend to spread a hole or an extra electron too widely, which makes such ions too stable. An anion counts only if it holds its electron, in ωB97M-V and at its own structure, since the energy of one that doesn't depends on the basis.", "CCSD(T)": "On BHandHLYP's determinant of the same state, in x2c-QZVPPall with diffuse s to f functions (on H, x2c-TZVPPall with diffuse s and p). The empty orbitals are cut to the natural ones with fillings over about 10⁻⁴, and MP2 adds the rest. The valence is correlated, with the outer core of groups 1 to 12 and the filled d shell of groups 13 and 14. It isn't extrapolated to a complete basis.", "shared_terms": "Every method's value includes the same spin–orbit shift, from two-component X2C with Boettger's screening, in a split-valence basis, with 30% exact and 70% non-collinear Slater exchange, whose spin part is scaled where a transition metal's spin would otherwise change. In tests that scaling itself lowered a state by up to 0.14 eV (2% of an ionisation energy), and which states had it isn't recorded. The shift can also miss much of a degenerate level's lowering, which matters most in small radicals of heavy metals. Adiabatic values and thresholds are for 0 K, with the same unscaled zero-point energies. Vertical ones have none. An affinity is positive where the anion lies below the neutral.", "neutrals_whose_search_was_refined_in_PBE0-D3(BJ)_in_dft": ["NbMe5", "NbMe4", "CH3"]}, "checks_against_measurements": ["On 24 measured vertical ionisation energies of transition metals' compounds (d⁰ and d¹⁰ halides and oxides, metallocenes and two carbonyls), ωB97M-V is off by a mean of 0.22 eV (2.3%), which passes the limit of 5% that was set beforehand, as do its trends. It had no case like this one, so this counts as unchecked.", "On 23 measured adiabatic ionisation energies of transition metals' compounds (small oxides, carbonyls, Cp compounds and three monofluorides), ωB97M-V is off by a mean of 0.22 eV (2.9%), which passes the limit of 5% that was set beforehand, as do its trends. It had no case like this one, so this counts as unchecked.", "On 36 measured adiabatic electron affinities of transition metals' compounds (mostly oxides and carbonyls, with only two halides), ωB97M-V is off by a mean of 0.20 eV (9.8%), which passes the limit of 12% that was set beforehand, as do its trends. It had no case like this one, so this counts as unchecked.", "On 14 measured vertical detachment energies (two thirds of them of metal halides' closed-shell anions), ωB97M-V is off by a mean of 0.13 eV (2.7%), but that is too few to judge. It gave no value for 1 more. Its mean signed error is -2.0%, and its largest is 0.22 eV. Its differences between related molecules are 17% off, and 5 of the 5 that are clearly not zero have the right sign. The other methods' mean errors are PBE0-D3(BJ) 11.1% on 14, r²SCAN-D4 15.0% on 14, B2GP-PLYP-D3(BJ) 5.4% on 14, CCSD(T) 1.2% on 14.", "On 16 measured thresholds of dissociative ionisation (of halomethanes, three hydrides and three carbonyls), ωB97M-V is off by a mean of 0.25 eV (2.1%), which passes the limit of 3% that was set beforehand, as do its trends. It had no case like this one, so this counts as unchecked.", "Vertical affinities and the other thresholds have no check of their own."], "check_of_the_search": "120 of these molecules, of up to 25 atoms, were drawn at random and calculated again from other starts, with twice the search. Of 63 main-group ones, 59 kept their ionisation energies and adiabatic affinity within 0.05 eV (about 0.5% of an ionisation energy), and in 1 a value changed by over 0.2 eV or only one search found the ion. Of 57 with a transition metal, 54 kept their ionisation energies and adiabatic affinity within 0.05 eV (about 0.5% of an ionisation energy), and in none a value changed by over 0.2 eV or only one search found the ion.", "check_in_a_second_code": "Psi4 1.11 repeated ωB97M-V's single points for 56 small molecules drawn at random, from its own first guess and with no search for the electronic state. Of 99 adiabatic ionisation energies and affinities, 88 agree within 0.02 eV (about 0.2% of an ionisation energy, or 1% of an affinity), and 9 differ by over 0.1 eV. In 8 of those Psi4's total energies are the higher, as they would be if it stopped in a higher state. The median difference is 0.3 meV. ", "ionisation": {"vertical_ionisation_energy": {"eV": {"ωB97M-V": 9.01, "PBE0-D3(BJ)": 8.73, "r²SCAN-D4": 8.56, "B2GP-PLYP-D3(BJ)": 8.93, "CCSD(T)": 9.03}, "agreement": "They agree on its sign, and span 0.47 eV (5% of ωB97M-V's).", "of_which_eV": {"spin–orbit": -0.04}}, "adiabatic_ionisation_energy": {"eV": {"ωB97M-V": 7.84, "PBE0-D3(BJ)": 7.71, "r²SCAN-D4": 7.6, "B2GP-PLYP-D3(BJ)": 7.81, "CCSD(T)": 7.96}, "agreement": "They agree on its sign, and span 0.36 eV (5% of ωB97M-V's).", "of_which_eV": {"zero-point": -0.1, "spin–orbit": 0.0}}, "the_ion's_relaxation_from_the_neutral's_structure_in_ωB97M-V_eV": -1.11, "the_orbital_that_is_emptied_in_ωB97M-V": {"percent_on": {"C 2p": 63, "Nb 4d": 24, "H 1s": 6, "C 2s": 4}, "rms_radius_Å": 2.0, "without_that_electron_it_is_a": "doublet"}}, "attachment": {"vertical_electron_affinity": {"eV": {"ωB97M-V": 0.61, "PBE0-D3(BJ)": 0.52, "r²SCAN-D4": 0.41, "B2GP-PLYP-D3(BJ)": 0.48, "CCSD(T)": 0.6}, "agreement": "They agree on its sign, and span 0.20 eV (33% of ωB97M-V's).", "of_which_eV": {"spin–orbit": 0.0}}, "adiabatic_electron_affinity": {"eV": {"ωB97M-V": 0.96, "PBE0-D3(BJ)": 0.82, "r²SCAN-D4": 0.75, "B2GP-PLYP-D3(BJ)": 0.81, "CCSD(T)": 0.96}, "agreement": "They agree on its sign, and span 0.21 eV (22% of ωB97M-V's).", "of_which_eV": {"zero-point": 0.12, "spin–orbit": 0.0}}, "anion's_vertical_detachment_energy": {"eV": {"ωB97M-V": 1.22, "PBE0-D3(BJ)": 1.09, "r²SCAN-D4": 0.97, "B2GP-PLYP-D3(BJ)": 1.05, "CCSD(T)": 1.17}, "agreement": "They agree on its sign, and span 0.25 eV (20% of ωB97M-V's).", "of_which_eV": {"spin–orbit": 0.0}}, "the_ion's_relaxation_from_the_neutral's_structure_in_ωB97M-V_eV": -0.23, "the_extra_electron's_orbital_in_the_relaxed_anion_in_ωB97M-V": {"percent_on": {"Nb 4d": 88, "H 1s": 9}, "rms_radius_Å": 1.5, "without_that_electron_it_is_a": "singlet"}}, "breaking": {"a_threshold_is": "The least energy that an electron has to bring, for two parts at rest in their lowest forms. An ion can appear later than that, since no barrier or rate of breaking is calculated, and attachment happens only at the molecule's resonances, which aren't calculated either. A negative threshold means that the step gives out energy. To break a bond into neutrals or an ion pair, an electron usually has to excite the molecule first, which can take several eV more than the energy given. Only the breaks that are listed were calculated, and another, such as one within a ligand or the loss of H2 or HX, may need less.", "breaks": [{"parts": [{"species": "NbMe4", "name": "tetramethylniobium", "spins": {"NbMe4": "doublet", "NbMe4⁺": "singlet", "NbMe4⁻": "triplet"}, "in_ωB97M-V_eV": {"adiabatic ionisation energy": 6.22, "adiabatic electron affinity": 0.74}}, {"species": "CH3", "name": "methyl radical", "spins": {"CH3": "doublet", "CH3⁺": "singlet", "CH3⁻": "singlet"}, "in_ωB97M-V_eV": {"adiabatic ionisation energy": 9.74, "adiabatic electron affinity": 0.05}}], "thresholds": [{"bond dissociation energy at 0 K": "NbMe5 → NbMe4 + CH3", "eV": {"ωB97M-V": 1.86, "PBE0-D3(BJ)": 1.85, "r²SCAN-D4": 1.84, "B2GP-PLYP-D3(BJ)": 1.95, "CCSD(T)": 2.0}, "agreement": "They agree on its sign, and span 0.16 eV (9% of ωB97M-V's).", "of_which_eV": {"zero-point": -0.26, "spin–orbit": 0.0}}, {"dissociative ionisation": "e⁻ + NbMe5 → NbMe4⁺ + CH3 + 2 e⁻", "eV": {"ωB97M-V": 8.08, "PBE0-D3(BJ)": 7.95, "r²SCAN-D4": 7.83, "B2GP-PLYP-D3(BJ)": 8.04, "CCSD(T)": 8.2}, "agreement": "They agree on its sign, and span 0.37 eV (5% of ωB97M-V's).", "of_which_eV": {"zero-point": -0.22, "spin–orbit": 0.0}, "dissociation_energy_of_NbMe5⁺_into_these_in_ωB97M-V_eV": 0.24}, {"dissociative ionisation": "e⁻ + NbMe5 → NbMe4 + CH3⁺ + 2 e⁻", "eV": {"ωB97M-V": 11.59, "PBE0-D3(BJ)": 11.84, "r²SCAN-D4": 11.99, "B2GP-PLYP-D3(BJ)": 11.72, "CCSD(T)": 11.81}, "agreement": "They agree on its sign, and span 0.40 eV (3% of ωB97M-V's).", "of_which_eV": {"zero-point": -0.21, "spin–orbit": 0.0}, "dissociation_energy_of_NbMe5⁺_into_these_in_ωB97M-V_eV": 3.76}, {"dissociative attachment": "e⁻ + NbMe5 → NbMe4⁻ + CH3", "eV": {"ωB97M-V": 1.12, "PBE0-D3(BJ)": 1.17, "r²SCAN-D4": 1.17, "B2GP-PLYP-D3(BJ)": 1.29, "CCSD(T)": 1.23}, "agreement": "They agree on its sign, and span 0.17 eV (15% of ωB97M-V's).", "of_which_eV": {"zero-point": -0.32, "spin–orbit": 0.0}, "dissociation_energy_of_NbMe5⁻_into_these_in_ωB97M-V_eV": 2.08}, {"dissociative attachment": "e⁻ + NbMe5 → NbMe4 + CH3⁻", "eV": {"ωB97M-V": 1.8, "PBE0-D3(BJ)": 1.92, "r²SCAN-D4": 1.97, "B2GP-PLYP-D3(BJ)": 2.0, "CCSD(T)": 1.95}, "agreement": "They agree on its sign, and span 0.20 eV (11% of ωB97M-V's).", "of_which_eV": {"zero-point": -0.29, "spin–orbit": 0.0}, "dissociation_energy_of_NbMe5⁻_into_these_in_ωB97M-V_eV": 2.77}, {"ion pair": "e⁻ + NbMe5 → NbMe4⁺ + CH3⁻ + e⁻", "eV": {"ωB97M-V": 8.02, "PBE0-D3(BJ)": 8.02, "r²SCAN-D4": 7.96, "B2GP-PLYP-D3(BJ)": 8.09, "CCSD(T)": 8.15}, "agreement": "They agree on its sign, and span 0.19 eV (2% of ωB97M-V's).", "of_which_eV": {"zero-point": -0.25, "spin–orbit": 0.0}}]}], "notes": ["In ωB97M-V the lowest dissociative ionisation here is e⁻ + NbMe5 → NbMe4⁺ + CH3 + 2 e⁻, at 8.08 eV. It's the lowest in the other methods too.", "In ωB97M-V the lowest dissociative attachment here is e⁻ + NbMe5 → NbMe4⁻ + CH3, at 1.12 eV. It's the lowest in the other methods too."]}, "structures": [{"species": "NbMe5", "spin": "singlet", "in_ωB97X-D3(BJ)": {"parts": [{"part": "Nb", "count": 1, "Hirshfeld_charge_e": 0.83}, {"part": "Me", "count": 4, "distances_Å": {"Nb–C": 2.164}, "Hirshfeld_charge_e": -0.17}, {"part": "Me", "count": 1, "distances_Å": {"Nb–C": 2.139}, "Hirshfeld_charge_e": -0.16}], "angles_degrees": {"C–Nb–C": [81, 113, 134]}, "zero_point_energy_eV": 4.794, "atoms_Å": "Nb 0.000 0.000 0.000; C 0.191 1.333 1.694; H 1.202 1.741 1.844; H -0.118 0.812 2.616; H -0.502 2.178 1.529; C -2.017 -0.623 -0.344; H -2.049 -1.594 -0.871; H -2.561 0.116 -0.961; H -2.564 -0.736 0.610; C 0.530 1.810 -1.061; H 0.321 1.645 -2.133; H -0.106 2.642 -0.713; H 1.584 2.108 -0.957; C 1.404 -0.846 -1.413; H 2.457 -0.590 -1.218; H 1.303 -1.945 -1.382; H 1.143 -0.507 -2.431; C 1.063 -1.322 1.343; H 0.476 -1.399 2.276; H 1.127 -2.328 0.895; H 2.081 -0.990 1.603"}}, {"species": "NbMe5⁺", "spin": "doublet", "⟨S²⟩_in_ωB97M-V": 0.75, "starts_relaxed": {"by the learned potential": 18, "by DFT": 3}, "in_ωB97X-D3(BJ)": {"parts": [{"part": "Nb", "count": 1, "Hirshfeld_charge_e": 0.94, "Hirshfeld_spin": 0.06}, {"part": "Me", "count": 1, "distances_Å": {"Nb–C": 2.863}, "Hirshfeld_charge_e": 0.16, "Hirshfeld_spin": 0.82}, {"part": "Me", "count": 3, "distances_Å": {"Nb–C": 2.079}, "Hirshfeld_charge_e": -0.03, "Hirshfeld_spin": 0.02}, {"part": "Me", "count": 1, "distances_Å": {"Nb–C": 2.097}, "Hirshfeld_charge_e": -0.03, "Hirshfeld_spin": 0.07}], "angles_degrees": {"C–Nb–C": [77, 103, 115, 180]}, "zero_point_energy_eV": 4.691, "atoms_Å": "Nb 0.000 0.000 0.000; C -0.809 1.615 2.222; H 0.180 1.998 2.490; H -1.239 0.820 2.838; H -1.492 2.280 1.685; C -2.058 -0.293 0.055; H -2.291 -0.983 -0.779; H -2.611 0.650 -0.102; H -2.382 -0.760 1.001; C 0.612 1.904 -0.569; H 1.076 1.790 -1.568; H -0.238 2.603 -0.652; H 1.366 2.317 0.124; C 0.592 -1.181 -1.629; H 1.685 -1.110 -1.771; H 0.321 -2.237 -1.448; H 0.088 -0.835 -2.549; C 1.059 -0.834 1.582; H 0.386 -1.238 2.359; H 1.643 -1.671 1.151; H 1.760 -0.112 2.037"}}, {"species": "NbMe5⁻", "spin": "doublet", "⟨S²⟩_in_ωB97M-V": 0.76, "starts_relaxed": {"by the learned potential": 18, "by DFT": 2}, "in_ωB97X-D3(BJ)": {"parts": [{"part": "Nb", "count": 1, "Hirshfeld_charge_e": 0.64, "Hirshfeld_spin": 0.85}, {"part": "Me", "count": 2, "distances_Å": {"Nb–C": 2.242}, "Hirshfeld_charge_e": -0.35, "Hirshfeld_spin": 0.04}, {"part": "Me", "count": 1, "distances_Å": {"Nb–C": 2.196}, "Hirshfeld_charge_e": -0.29, "Hirshfeld_spin": 0.02}, {"part": "Me", "count": 2, "distances_Å": {"Nb–C": 2.22}, "Hirshfeld_charge_e": -0.32, "Hirshfeld_spin": 0.03}], "angles_degrees": {"C–Nb–C": [81, 84, 110, 112, 115, 134, 141]}, "zero_point_energy_eV": 4.675, "atoms_Å": "Nb 0.000 0.000 0.000; C -0.057 1.418 1.736; H 0.967 1.615 2.111; H -0.606 0.928 2.569; H -0.528 2.402 1.543; C -2.029 -0.727 -0.422; H -1.985 -1.733 -0.884; H -2.585 -0.060 -1.108; H -2.610 -0.812 0.517; C 0.553 1.876 -1.049; H -0.446 2.037 -1.522; H 0.759 2.775 -0.440; H 1.292 1.822 -1.869; C 1.437 -0.839 -1.503; H 2.482 -0.648 -1.187; H 1.316 -1.944 -1.534; H 1.335 -0.451 -2.536; C 1.070 -1.340 1.417; H 0.592 -1.408 2.415; H 1.230 -2.368 1.034; H 2.076 -0.903 1.579"}}], "run_times": ["ωB97X-D3(BJ) relaxations of a neutral species, with its vibrations, and its single points in four functionals and with spin–orbit coupling, and its ions at that structure, its Hartree–Fock orbitals and its dipole in small fields, in PySCF, 2 runs (17 to 21 atoms): 941 to 1,288 s each on 8 vCPUs (AMD EPYC).", "CCSD(T) in a quadruple-zeta basis, in PySCF, 6 runs (21 atoms): 665 to 8,808 s each on 32 vCPUs (AMD EPYC, Intel Xeon).", "search over the ions' shapes, conformers and spins, with the learned potential OrbMol-v2, 3 runs (4 to 21 atoms): 24 to 119 s each on 4 vCPUs (AMD EPYC).", "ωB97X-D3(BJ) relaxations of a cation, with its vibrations, and its single points in four functionals and with spin–orbit coupling, in PySCF, 2 runs (17 to 21 atoms): 536 to 1,944 s each on 8 vCPUs (AMD EPYC, Intel Xeon).", "ωB97X-D3(BJ) relaxations of an anion, with its vibrations, and its single points in four functionals and with spin–orbit coupling, in PySCF, 2 runs (17 to 21 atoms): 915 to 1,292 s each on 8 vCPUs (AMD EPYC).", "CCSD(T) in a quadruple-zeta basis, in PySCF, 6 runs (17 atoms): 336 to 4,514 s each on 16 vCPUs (AMD EPYC, Intel Xeon).", "ωB97X-D3(BJ) relaxations of a neutral species, with its vibrations, and its single points in four functionals and with spin–orbit coupling, and its ions at that structure, its Hartree–Fock orbitals and its dipole in small fields, in PySCF (4 atoms): 35 s on 4 vCPUs (AMD EPYC).", "CCSD(T) in a quadruple-zeta basis, in PySCF, 3 runs (4 atoms): 9 to 14 s each on 4 vCPUs (AMD EPYC).", "ωB97X-D3(BJ) relaxations of a cation, with its vibrations, and its single points in four functionals and with spin–orbit coupling, in PySCF (4 atoms): 17 s on 4 vCPUs (AMD EPYC).", "ωB97X-D3(BJ) relaxations of an anion, with its vibrations, and its single points in four functionals and with spin–orbit coupling, in PySCF (4 atoms): 29 s on 4 vCPUs (AMD EPYC)."]}